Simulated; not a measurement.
{"formula": "PtAl", "space_group": "P2_13", "property": "a structure, formation energy and energy above competing phases from up to four learned potentials", "method": {"name": "a look by learned potentials, starting from the crystal as relaxed in r²SCAN", "program": "UPET 0.3.1; MACE 0.3.16; ASE 3.30", "run_in": "the learned potential PET-MAD", "as_run": ["Learned potentials relaxed the crystal again, with its symmetry kept, so the structure and all values here come from their relaxations and not from DFT's. They give no moments and no gap. This is PET-MAD's structure."], "in_general": "Up to four learned potentials, and not DFT, relax the crystal, its elements and its likeliest competing phases: PET-MAD 1.6 and PET-OMATPES, which learned r²SCAN, and PET-OMat and MACE-MPA-0, which learned PBE. The first that suits it gives the values. None has dispersion or tells magnetic orders apart. For nine in ten dense, nonmagnetic crystals, volume was within 1% of r²SCAN's, and energy above competing phases within 25 meV per atom. ASE relaxes each structure, and our own scripts compare their energies. A gas is taken as a solid, with a fixed correction to r²SCAN's gas in the potentials that learned that functional."}, "notes": ["potential | learned from | space group | volume (Å³ per atom) | formation energy (eV per atom) | height above the lowest mixture (meV per atom) | height above the formula's lowest other listed structure (meV per atom)", "Fixed settings of the potentials' relaxations of a crystal and its competing phases, unless a run says otherwise: BFGS moves the atoms and the cell together, in steps of up to 0.15 Å, until the forces are under 0.003 eV/Å or ten energies in a row lie within 0.04 meV per atom. It stops after 300 steps, or fewer in a cell of over 20 atoms, and has then settled only if its energy moved by under 2 meV per atom in the last fifth of those steps."], "structure": {"cell": {"a": 4.879}, "sites": [["Pt", "4a", 0.0951, 0.0951, 0.0951], ["Al", "4a", 0.4059, 0.4059, 0.4059]], "relaxed_in": "r²SCAN", "starting_structure": "a calculated one from the Materials Project"}, "values": {"volume_in_a_learned_potential_at_its_own_relaxed_structure_in_Å³_per_atom": 14.54, "formation_energy_in_a_learned_potential_at_its_own_relaxed_structures_in_eV_per_atom": -1.106, "energy_above_competing_phases_in_a_learned_potential_at_its_own_relaxed_structures_in_meV_per_atom": -80}, "notes_on_the_results": {"notes": ["Learned potentials relaxed the crystal again, with its symmetry kept, so the structure and all values here come from their relaxations and not from DFT's. They give no moments and no gap. This is PET-MAD's structure.", "Relaxed PtAl: space group P2_13, 8 atoms in the primitive cell, 14.54 Å³ per atom, 12.68 g/cm³", "{\"group\": \"P2_13\", \"cell\": {\"a\": 4.882}, \"sites\": [[\"Pt\", \"4a\", 0.0965, 0.0965, 0.0965], [\"Al\", \"4a\", 0.4047, 0.4047, 0.4047]]}", "Neighbours: Pt has 7 Al (4 at 2.61 and 3 at 2.62 Å) and 6 Pt at 3.02 Å. Al has 7 Pt (4 at 2.61 and 3 at 2.62 Å) and 6 Al at 3.02 Å.", "PET-MAD | r²SCAN | P2_13 | 14.54 | −1.106 | −80 | −20", "PET-OMATPES | r²SCAN | P2_13 | 14.50 | −1.116 | −83 | −28", "PET-OMat | PBE | P2_13 | 14.83 | −1.051 | −91 | −27", "MACE-MPA-0 | PBE | P2_13 | 14.66 | −1.058 | −101 | −42", "Each potential's energies are on its own scale. It relaxed the elements too, and the listed phases that were likeliest to compete: 5 compounds of other formulas and one other structure of this formula. In PET-MAD the energy above these competing phases is −80 meV per atom, which is the height above the mixture.", "In PET-MAD and PET-OMat, the lowest mixture is 56% Pt₂Al₃ (from the Materials Project, space group P-3m1) and 44% Pt₅Al₃ (structure by analogy, space group Cmmm), by atoms. In PET-OMATPES and MACE-MPA-0, it is 56% Pt₂Al₃ (from the Materials Project, space group P-3m1) and 44% Pt₅Al₃ (from the Materials Project, space group Pbam), by atoms. In each potential, the formula's lowest other listed structure is PtAl (structure by analogy, space group R-3).", "Relaxing the crystal took 4 steps in PET-MAD, 5 steps in PET-OMATPES (from PET-MAD's result), 5 steps in PET-OMat and 4 steps in MACE-MPA-0."]}, "run_times": {"this_calculation": ["The learned potentials MACE-MPA-0, PET-MAD, PET-OMat and PET-OMATPES, relaxation in each, 11 runs: from 16 s (1 atom) to 39 s (24 atoms) on 4 vCPUs, summing to 4.8 min."]}}